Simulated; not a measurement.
{"material": "amorphous Si₈₃Sr₁₇ oxynitride with 63% N", "family": "silicate glasses and oxynitrides", "design": {"base": "Si", "second": "Sr", "second_percent": 17, "third": null, "third_percent": 0, "fourth": null, "fourth_percent": 0, "nitrogen": 63}, "nominal_atomic_percent": {"N": 36.66, "O": 21.53, "Si": 34.7, "Sr": 7.11}, "method": "One cell of this glass, which learned potentials quenched from the melt and DFT then relaxed. One cell's values scatter about the glass's. Springs kept the hot anions from pairing. So fast a quench leaves more disorder than a real glass has, and the composition may really crystallise or unmix. VASP then calculated the cells in r²SCAN+rVV10 at one k-point, without spin. A cell counts as relaxed if no force is over 0.15 eV/Å. A learned potential proposes how the ions follow a strain or a field, and directions in which it slides are pinned. That can leave one cell's modulus a fifth too high. The moduli are Voigt's averages, an upper bound. Neighbours are counted within 1.32 times the cation's usual distance to its three nearest anions, and their means are over the cations. The mean bond length averages each kind of bond's median. The formation energy is from the elements' crystals and molecules, whose runs had their own cutoff and k-meshes, with no correction. The electrons' responses are plain r²SCAN's. The spectrum is of independent electrons on a finer mesh, with the empty bands raised by HSE06's shift. Tauc's line is fitted where α is 30,000 to 200,000 per cm, and no gap is given where it ends well below the cells' lowest transitions. The index is at 633 nm, from ε∞ in a finite field, with that spectrum's dispersion.", "check_against_measurements": {"summary": "Against measurements on dense films and bulk glasses of oxides and oxynitrides, this method's mean error, and its root-mean-square error in a change, were: density 1% low and 5% (45 cases); Young's modulus 18% low and 21% (29 cases); index 1% high and 3% (34 cases); dielectric constant κ 3% low and 37% (76 cases); Tauc gap 13% low and 23% (31 cases, and 1 with no value). Over amorphous materials of all sorts, they were 1% high and 2% for 50 bond lengths, and 1% high and 13% for 53 coordination numbers. No formation energy or thermal conductivity was compared.", "properties": {"density": {"bar": "met", "least_change_taken_as_resolved": "12%"}, "Young's modulus": {"bar": "missed, with an error in a change of 21% (23% among films), against a bar of 11% and 64% for predicting no change", "least_change_taken_as_resolved": "26%"}, "refractive index": {"bar": "missed, with an error in a change of 4.1% among films, against a bar of 3.5% and 19% for predicting no change", "least_change_taken_as_resolved": "7%"}, "dielectric constant κ": {"bar": "missed, with an error in a change of 37% (45% among films), against a bar of 15% and 90% for predicting no change", "least_change_taken_as_resolved": "45%"}, "Tauc gap": {"bar": "missed, with an error in a change of 23%, against a bar of 9% and 39% for predicting no change", "least_change_taken_as_resolved": "26%"}, "mean bond length": {"bar": "missed, with an error in a change of 2.7% among films, against a bar of 2% and 22% for predicting no change", "least_change_taken_as_resolved": "4%"}, "mean coordination number": {"bar": "missed, with an error in a change of 13% (15% among films), against a bar of 10% and 69% for predicting no change", "least_change_taken_as_resolved": "17%"}}}, "atoms_in_the_cell": {"N": 36, "O": 21, "Si": 34, "Sr": 7}, "density_g_per_cm3": 3.088, "youngs_modulus_gpa": 117.425, "mean_coordination": 4.415, "mean_bond_length_angstrom": 1.977, "formation_energy_ev_per_atom": -1.785, "static_dielectric_constant": 9.381, "refractive_index": 1.836, "tauc_gap_ev": 4.586, "bulk_modulus_gpa": 83.032, "shear_modulus_gpa": 46.439, "electronic_dielectric_constant": 3.283, "hse06_gap_between_levels_at_gamma_ev": 3.854, "failures": [], "structure_from_the_learned_potential": {"cubic_cell_side_angstrom": 10.932, "positions_angstrom": {"N": [[10.361, 5.348, 3.16], [4.131, 4.842, 2.413], [6.001, 5.392, 6.71], [8.324, 3.842, 7.116], [3.06, 4.798, 6.701], [9.032, 9.171, 5.268], [8.757, 6.978, 7.188], [9.084, 0.424, 3.659], [8.964, 3.128, 4.425], [0.681, 6.33, 5.861], [6.805, 7.745, 5.806], [10.848, 8.657, 7.603], [3.328, 7.088, 7.291], [6.14, 6.691, 3.171], [9.825, 10.061, 1.275], [4.31, 6.736, 4.821], [6.037, 5.685, 0.579], [1.045, 9.466, 10.632], [7.673, 9.76, 7.723], [7.89, 4.632, 2.283], [3.199, 0.407, 10.468], [8.019, 7.546, 1.383], [5.622, 7.989, 8.526], [1.176, 0.945, 1.146], [0.1, 0.041, 5.809], [9.1, 2.026, 1.779], [5.222, 9.275, 3.898], [8.528, 1.002, 6.246], [0.503, 1.88, 3.685], [9.706, 4.46, 0.202], [1.701, 10.798, 8.123], [1.265, 2.721, 6.298], [3.534, 10.473, 2.243], [0.623, 6.082, 8.357], [2.974, 2.277, 2.228], [1.967, 4.57, 4.097]], "O": [[6.477, 2.702, 5.858], [4.044, 1.171, 7.965], [7.514, 9.002, 10.241], [9.976, 0.22, 8.362], [5.343, 1.908, 10.292], [0.397, 6.485, 0.865], [6.093, 3.542, 8.592], [3.906, 9.696, 6.944], [8.227, 5.671, 4.815], [0.901, 3.764, 1.56], [3.182, 8.87, 9.316], [7.656, 1.374, 8.875], [3.715, 7.598, 2.313], [7.347, 10.466, 1.614], [3.716, 3.051, 4.675], [1.192, 7.311, 3.489], [5.586, 10.536, 9.317], [7.461, 3.148, 10.835], [3.504, 4.915, 10.622], [5.513, 8.87, 1.051], [2.654, 0.542, 5.564]], "Si": [[4.519, 0.775, 9.507], [8.771, 0.249, 1.972], [3.05, 0.172, 7.135], [4.529, 9.132, 2.341], [0.332, 10.523, 0.723], [1.227, 2.304, 2.178], [0.175, 10.276, 7.459], [8.862, 4.695, 3.698], [7.094, 6.165, 1.838], [6.713, 2.447, 9.639], [3.18, 3.695, 3.212], [10.786, 5.063, 1.372], [5.829, 7.823, 4.462], [8.425, 0.368, 7.835], [1.886, 6.036, 7.188], [8.562, 3.556, 1.028], [10.601, 7.054, 7.179], [6.61, 3.829, 7.07], [4.095, 8.399, 8.031], [9.382, 10.771, 5.21], [4.614, 4.945, 0.769], [6.543, 9.303, 8.935], [8.137, 8.584, 6.517], [7.138, 8.931, 0.931], [9.709, 1.982, 3.425], [7.511, 6.216, 6.155], [2.928, 0.716, 1.251], [8.211, 2.645, 5.88], [4.323, 5.953, 6.354], [0.83, 5.888, 4.147], [2.401, 3.717, 5.582], [2.204, 10.15, 9.655], [4.474, 6.351, 3.157], [1.064, 1.38, 5.327]], "Sr": [[9.993, 7.904, 10.221], [9.826, 8.087, 3.073], [2.531, 8.662, 4.888], [2.463, 7.095, 0.018], [4.839, 0.854, 4.168], [6.866, 6.015, 9.307], [10.583, 3.73, 8.548]]}}, "structure_relaxed_by_dft": {"cubic_cell_side_angstrom": 10.901, "positions_angstrom": {"N": [[10.328, 5.338, 3.157], [4.104, 4.834, 2.411], [5.975, 5.363, 6.686], [8.266, 3.833, 7.088], [3.052, 4.771, 6.7], [8.999, 9.138, 5.244], [8.729, 6.938, 7.195], [9.062, 0.428, 3.639], [8.931, 3.131, 4.409], [0.621, 6.185, 5.916], [6.788, 7.719, 5.8], [10.809, 8.616, 7.58], [3.32, 7.048, 7.334], [6.1, 6.669, 3.177], [9.774, 10.055, 1.251], [4.275, 6.734, 4.831], [5.988, 5.695, 0.576], [1.03, 9.447, 10.584], [7.67, 9.731, 7.709], [7.849, 4.631, 2.27], [3.186, 0.426, 10.439], [7.981, 7.548, 1.401], [5.63, 7.947, 8.513], [1.155, 0.967, 1.115], [0.132, 0.004, 5.766], [9.053, 2.049, 1.765], [5.192, 9.254, 3.878], [8.541, 0.999, 6.236], [0.511, 1.88, 3.669], [9.684, 4.508, 0.206], [1.726, 10.744, 8.077], [1.267, 2.685, 6.297], [3.481, 10.443, 2.253], [0.663, 6.092, 8.416], [2.97, 2.285, 2.204], [1.961, 4.547, 4.112]], "O": [[6.447, 2.656, 5.82], [4.044, 1.187, 7.949], [7.504, 9.014, 10.228], [9.986, 0.217, 8.335], [5.369, 1.874, 10.323], [0.422, 6.524, 0.911], [6.032, 3.47, 8.543], [3.929, 9.663, 6.911], [8.218, 5.683, 4.797], [0.897, 3.784, 1.559], [3.206, 8.86, 9.301], [7.678, 1.361, 8.883], [3.665, 7.582, 2.306], [7.298, 10.477, 1.607], [3.713, 3.021, 4.678], [1.16, 7.308, 3.6], [5.574, 10.51, 9.269], [7.453, 3.221, 10.754], [3.509, 4.772, 10.557], [5.476, 8.862, 1.033], [2.676, 0.537, 5.525]], "Si": [[4.517, 0.784, 9.496], [8.731, 0.279, 1.956], [3.073, 0.178, 7.102], [4.482, 9.099, 2.319], [0.318, 10.508, 0.699], [1.221, 2.317, 2.158], [0.203, 10.226, 7.425], [8.824, 4.696, 3.682], [7.046, 6.171, 1.84], [6.705, 2.431, 9.613], [3.175, 3.682, 3.219], [10.762, 5.093, 1.384], [5.801, 7.807, 4.463], [8.429, 0.362, 7.823], [1.883, 5.999, 7.195], [8.539, 3.59, 1.013], [10.562, 7.008, 7.203], [6.554, 3.793, 7.03], [4.108, 8.381, 8.012], [9.373, 10.729, 5.184], [4.586, 4.915, 0.769], [6.538, 9.273, 8.914], [8.125, 8.549, 6.509], [7.101, 8.93, 0.94], [9.687, 1.992, 3.411], [7.488, 6.184, 6.148], [2.911, 0.729, 1.25], [8.192, 2.625, 5.86], [4.299, 5.937, 6.354], [0.811, 5.848, 4.184], [2.401, 3.688, 5.586], [2.209, 10.126, 9.631], [4.425, 6.347, 3.156], [1.077, 1.359, 5.302]], "Sr": [[9.911, 7.913, 10.233], [9.824, 8.083, 3.061], [2.558, 8.747, 4.797], [2.343, 6.883, 10.547], [4.919, 0.857, 4.123], [6.86, 5.945, 9.277], [10.572, 3.682, 8.462]]}}, "run_times": ["melt and quench on the learned potential PET-MAD-S 1.6 (with VASP's single points, to correct its pressure), 6 runs (98 atoms): 2,588 to 6,222 s each on 4 vCPUs (AMD EPYC, Intel Xeon).", "r²SCAN+rVV10 relaxation in VASP, 6 runs (98 atoms): 203 to 602 s each on 16 vCPUs (AMD EPYC).", "r²SCAN response to a field in VASP, 4 runs (98 atoms): 977 to 1,237 s each on 16 vCPUs (AMD EPYC, Intel Xeon).", "r²SCAN+rVV10 force constants in VASP, 4 runs (98 atoms): 437 to 804 s each on 16 vCPUs (AMD EPYC, Intel Xeon).", "r²SCAN+rVV10 elastic constants in VASP, 6 runs (98 atoms): 571 to 799 s each on 16 vCPUs (AMD EPYC, Intel Xeon).", "HSE06 levels in VASP, 4 runs (98 atoms): 126 to 181 s each on 16 vCPUs (AMD EPYC).", "r²SCAN optical spectrum in VASP, 4 runs (98 atoms): 369 to 666 s each on 16 vCPUs (AMD EPYC, Intel Xeon)."]}